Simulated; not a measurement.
{"formula": "K3TlPu2S6", "space_group": "C2/m", "property": "refractive index and optical absorption", "method": {"name": "r²SCAN+rVV10 by independent particles, moved to HSE06's gap, without excitons, local fields, phonons or spin–orbit coupling", "program": "dft", "known_error": "We have no test on magnets, and in our tests on 54 other crystals with direct gaps over 1.2 eV, it missed the refractive index measured below the gap by 3% on average."}, "notes": ["Spin–orbit coupling, which is left out, splits a partly filled f shell, and may change the gap and this spectrum markedly.", "The onsets share the error of HSE06's gap. We have no test on such magnets, and in our tests on four magnetic dioxides of actinides HSE06 missed the measured gap by 0.3 eV on average.", "Coordinates of k are in the reciprocal axes of the conventional cell.", "The remaining notes are on the crystal's structure and ground state.", "A partly filled 5f shell has several states in r²SCAN, and a calculation can end in one that is up to 0.1 eV per atom above the lowest, with another gap and another ranking of the magnetic orders.", "r²SCAN puts the filled 5f levels of plutonium too high and the empty ones too low, so the real gap may be much wider than r²SCAN's.", "r²SCAN+rVV10 can choose the wrong magnetic order, or give one to a crystal that really has none."], "caution": "Some of these results are doubtful; see the notes after them.", "structure": {"cell": {"a": 7.243, "b": 12.593, "c": 7.558, "beta": 108.97}, "sites": [["K", "2a", 0, 0, 0], ["K", "4g", 0, 0.3493, 0], ["Tl", "2d", 0, 0.5, 0.5], ["Pu", "4h", 0, 0.1685, 0.5], ["S", "4i", 0.1943, 0, 0.7026], ["S", "8j", 0.2409, 0.1881, 0.2902]], "relaxed_in": "r²SCAN+rVV10", "starting_structure": "a calculated one from the Alexandria database"}, "values": {"refractive_index_at_long_wavelengths": 2.66, "electronic_permittivity": 7.07, "refractive_index_at_589_nm": 2.38, "refractive_index_at_589_nm_by_polarisation": {"at 8° from a": 2.35, "nearly perpendicular to the ab plane": 2.37, "along b": 2.47}, "birefringence_at_long_wavelengths": 0.587, "birefringence_at_589_nm": 0.121, "abbe_number": null, "onset_of_direct_absorption_at_1_per_μm_eV": 0.85, "onset_above_band_gap_eV": 0.05, "onset_of_direct_absorption_at_10_per_μm_eV": 1.29, "direct_absorption_at_589_nm_per_μm": 11, "efficiency_of_an_ideal_solar_cell_0.5_μm_thick_by_direct_absorption_percent": 24.2}, "ground_state": {"method": "r²SCAN+rVV10", "program": "dft", "energy_above_hull_meV_per_atom": 14, "magnetic_order": "ferromagnetic", "kind_of_order_is_decided_in_this_method": false}, "notes_on_the_results": {"notes": ["Every transition is moved up by 0.53 eV, which makes the least direct gap 0.82 eV, as in HSE06. The band gap in HSE06 is 0.80 eV, and without phonons nothing is absorbed between the two.", "The transition across r²SCAN+rVV10's least direct gap, at a point near k = (0, 0.39, 0.5), is forbidden or nearly so: its Kane energy 2|p|²/m is under 0.01 eV. No transition at that point up to 3.0 eV higher has a mean Kane energy of 1 eV.", "Some polarisation reaches 1 per μm at 0.82 eV, and at 1.32 eV all of them do, a spread of 0.49 eV. The first polarisation lies at 4° from a and the last perpendicular to the ab plane, 86° apart.", "Up to 8 eV, the mean ε₂, smoothed by 0.1 eV, has peaks of 5.5 at 1.4 eV, 2.7 at 2.5 eV, 5.3 at 4.5 eV and 8.1 at 5.7 eV.", "Light of 589 nm lies above the direct gap, so the index there is the real part of a complex one, which we haven't tested and which can change fast with the wavelength. The mean index doesn't rise from 656 nm to 486, where it is 2.47 and 2.36, so it has no Abbe number.", "Sunlight (AM1.5G) offers 54.4 mA/cm² above the band gap of 0.80 eV, of which a film 500 nm thick on a mirror, with no reflection at its front, absorbs 50.8. With only the radiative loss of a perfect absorber with that gap, a film's efficiency would be 24.2%. That is as uncertain as the absorption near the edge.", "The shift exceeds the gap that it corrects, so the strength of the absorption near the edge is uncertain. Where that absorption is strong, the index is uncertain too, even at long wavelengths. In a magnet one shift for all transitions is crude, and those within an ion's own shell, which colour many such crystals, are missing. With Tl and Pu, spin–orbit coupling could lower the edge by anything from almost nothing to about 1.2 eV, and no value from this spectrum is corrected for that. If p, d or f levels of Tl and Pu form a band edge, spin–orbit coupling mixes them, which can brighten a weak or forbidden transition, though not one that parity forbids, and can shrink the spread between polarisations. r²SCAN+rVV10 misplaces the f levels of Pu, so the transitions from or to them are unreliable.", "The remaining notes are on the crystal's structure and ground state.", "The ground state's moments on plutonium are the spins alone, without the orbital moments that spin–orbit coupling brings. The real moments on plutonium, and their order, may be quite different, or they may vanish.", "The magnetic order is undecided, since the lowest states are too close to rank with confidence."]}, "run_times": {"this_property": ["HSE06 single point with band energies, 3 runs (12 atoms, 3×3×3 k-mesh, spin-polarised): from 4.1 min to 11 min (both of those: bands at 7 k-points) on 16 vCPUs, summing to 21 min.", "PBEsol+U single point, 2 runs (12 atoms, 8 k-points, spin-polarised): 23 to 31 s each on 4 vCPUs (Intel Xeon).", "PBEsol+U search for the lowest filling of the orbitals (12 atoms, 8 k-points, spin-polarised, light settings): 25 s on 4 vCPUs (Intel Xeon).", "r²SCAN+rVV10 single point with independent-particle optics, 2 runs (12 atoms, 120 k-points, spin-polarised): 1.8 min (1 k-point for the optics, 40 empty bands) and 7.6 min (83 empty bands, k·p interpolation between the k-points) on 16 vCPUs (Intel Xeon).", "Together these used 8.3 vCPU-hours."]}}